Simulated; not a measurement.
{"fragment": "SiH3Cl", "formula": "SiH3Cl", "covered_by": "Si*, 18 in the cell, or 14.5 a nm²", "face": "tetragonal WSi₂(112)", "about": "Part of a network of reactions for the thermal atomic layer deposition of WSi2 on itself. The slab was cut from the crystal at rev-vdW-DF2's lattice (a = 3.226, c = 7.858 Å), and is 8.4 Å thick, with its lowest 57% of atoms held and Si outermost. In rev-vdW-DF2 it had the lowest surface energy of 19 endings of 9 low-index faces that aren't polar, each in its smallest cell, at chemical potentials midway between those of the film's equilibria with its two neighbouring solids. In rev-vdW-DF2's tests of this slab with Cl, CO and an adatom, a finer k-mesh than the energies' moved an energy of adsorption by up to 0.005 eV (0.3%), a wider cell (where the site was the same) by 0.04 eV (2.4%), and more held layers by 0.09 eV (5.5%), where the percentages are of those energies' mean size. Its outer atoms shift off their symmetric places, in patterns that lie within 0.02 eV a cell of one another. The film is taken to be this form of the crystal, though it may grow in another, or be amorphous.", "method": "Plane-wave PAW DFT in our DFT code. rev-vdW-DF2 made the structures and vibrations, from starts that learned potentials proposed, and r²SCAN+rVV10, optB88-vdW and RPBE are single points on those structures. optB88-vdW is close kin to rev-vdW-DF2, so their agreement shows little. RPBE has no dispersion, so it binds large fragments too weakly, to the slab and to each other. A star marks what is adsorbed. Energies are electronic, with no zero-point energy unless they say so. PET-MAD ran with D3 dispersion. The slab is W24Si60, with its lowest 48 atoms held, in a cell of 1.24 nm² by 27.5 Å, with a dipole correction. Its k-mesh is 2×2 shifted for structures and 3×3 for energies, which are extrapolated from a Gaussian smearing of 0.2 eV. Each energy had a search for lower electronic states. rev-vdW-DF2's also tested for a magnet, and the other methods have spin only where it found one. In a bond or a structure the slab's atoms are marked (s) and the layer's (l), and z is from the slab's highest atom under the layer alone. Atoms count as bonded within 1.22 times the sum of their covalent radii plus 0.1 Å, and hollows of different stacking aren't told apart. Wavenumbers are with the slab held still, so by the reduced mass the stretch of a bond to one of its atoms is too low, by up to about half where that atom is much the lighter. The layer is held still too, so the stretch of a heavy atom's bond to one of its light atoms can be several times too low. The layer serves as the surface. Its atoms stay near their places in the lowest arrangement found in which all touch the slab, and none of the slab's moves by over about 1.8 Å. Each energy is taken against that layer alone. Whatever the equation names is added to the whole layer. Whether such a layer would form, or last at a process's temperature, isn't tested here.", "the_layer_alone_in_rev-vdW-DF2": {"copies_by_their_bonds": {"Si to 1 Si": 7, "Si to 2 Si and 1 W": 6, "Si to 2 Si": 2, "Si to 1 Si and 1 W": 1, "Si to 3 Si and 1 W": 1, "Si to 3 Si": 1}, "contacts_of_bonding_length_between_copies": {"Si–Si": 27}, "it_rebuilds_the_face": "It moves atoms of the slab by up to about 1.4 Å."}, "known_errors": ["Against 9 binding energies of H, O and small molecules on Ru, Rh and Ir, derived from measurements, the mean absolute error was 0.33 eV (29% of the mean size) in rev-vdW-DF2, 0.49 (43%) in r²SCAN+rVV10, 0.33 (29%) in optB88-vdW and 0.29 (25%) in RPBE. In rev-vdW-DF2, all of them were too strong. RPBE's error is mostly that of NH₃ and two alkanes, which it binds too weakly or not at all. In rev-vdW-DF2, 7 differences between them of over 0.2 eV (0.61 on average) were 25% off, and 100% had the right sign. So rev-vdW-DF2 missed our pass mark (0.2 eV and 25%, with differences under 50% off and 85% right in sign). Trends between faces are barely tested. No measured case had a halogen, a precursor or a large ligand, or was on Mo or a compound.", "That check is of clean faces. Among spectators only two values were checked, water's binding among O on Ru and CO's barrier to burning among O on Rh (with 0.44 of a layer, against the measured 0.5), and the mean absolute error was 0.18 eV (20% of the mean size) in rev-vdW-DF2, 0.33 (37%) in r²SCAN+rVV10, 0.18 (21%) in optB88-vdW and 0.27 (30%) in RPBE. These are too few for a pass.", "A lower arrangement may exist. A fragment that is no step's reactant has seldom had such a start.", "Of 161 random states and tops on covered faces, a search twice as long from another seed found one lower by over 0.1 eV for 29 (18%), by 1.12 eV at most, and only a higher one for 25. It found one for 1 of the 2 that had none.", "In 14 random cases with no spin in the narrower cells, VASP's r²SCAN+rVV10 gave the saddles' heights over their two ends within 0.008 eV of this program's on average (1.0% of their mean size), and 0.04 eV at worst."], "search": "The learned potential PET-MAD relaxed 40 starts, and then 16 changes to the lowest. The starts brought the free molecule down onto the layer, so a lower form may lie behind a barrier. Another learned potential relaxed the lowest again, with more starts. DFT relaxed 6 of the proposed structures. The given state is from one that was taken from the path of a step.", "reaction": "SiH3Cl(g) → SiH3Cl*", "its_energy_eV": {"clean": {"rev-vdW-DF2": -0.34, "r²SCAN+rVV10": -0.35, "optB88-vdW": -0.39, "RPBE": 0.14}}, "in_rev-vdW-DF2": {"bonded": "no bond to the slab", "bonded_on_the_clean_face": "no bond to the slab", "bonds_to_the_slab_Å": "none, and the nearest contact is 3.16 Å", "own_bonds_Å": {"Si1–H2": 1.49, "Si1–H3": 1.49, "Si1–H4": 1.49, "Si1–Cl5": 2.08}, "bader_charge_e": -0.04, "bader_charges_e": {"Si1": 2.68, "H2": -0.65, "H3": -0.66, "H4": -0.64, "Cl5": -0.77}, "work_function_eV": {"the_layer_alone": 4.77, "with_it": 4.74}, "wavenumbers_cm-1": "27 38 52 65 73 97 508 627 631 886 904 914 2152 2170 2193", "structure_Å": "Si1 0.00 0.00 4.61; H2 -1.27 -0.06 3.83; H3 0.99 0.88 3.92; H4 -0.24 0.46 6.00; Cl5 0.80 -1.91 4.70"}, "doubts": ["Some of these results are doubtful; see the notes after them."], "notes_on_the_results": {"doubts": ["SiH3Cl* moves an atom of the slab or the layer by 1.24 Å, so it doesn't simply lie on the face as that was cut.", "In rev-vdW-DF2 1 of 6 starts of SiH3Cl* didn't stay as they were. The lowest of those moved an atom of the surface by 1.7 Å, 0.39 eV above the given state."]}, "run_times": ["a search for a fragment's layers with the learned potential PET-MAD (113 atoms): 3,032 s on 16 vCPUs (AMD EPYC).", "anneals by molecular dynamics, and relaxations with a learned potential, and not DFT (102 atoms): 103 s on one shared H100.", "relaxations with a learned potential, and not DFT, 2 runs (102 to 107 atoms): 2 to 12 s each on one shared H100.", "rev-vdW-DF2 relaxation of a slab in our DFT code, 11 runs (102 to 107 atoms): 54 to 503 s each on 16 vCPUs (AMD EPYC, Intel Xeon).", "rev-vdW-DF2 single point on a slab in our DFT code, with a search for lower electronic states, 4 runs (102 to 107 atoms): 28 to 380 s each on 16 vCPUs (AMD EPYC, Intel Xeon).", "a search for a fragment's poses with the learned potential PET-MAD (107 atoms): 292 s on 16 vCPUs (AMD EPYC).", "r²SCAN+rVV10 single point on a slab in our DFT code, with a search for lower electronic states, 2 runs (102 to 107 atoms): 154 to 285 s each on 16 vCPUs (AMD EPYC, Intel Xeon).", "optB88-vdW single point on a slab in our DFT code, with a search for lower electronic states, 2 runs (102 to 107 atoms): 40 to 45 s each on 16 vCPUs (AMD EPYC).", "RPBE single point on a slab in our DFT code, with a search for lower electronic states, 2 runs (102 to 107 atoms): 35 to 51 s each on 16 vCPUs (AMD EPYC).", "rev-vdW-DF2 force constants of an adsorbate by finite differences in our DFT code (107 atoms): 1,058 s on 16 vCPUs (Intel Xeon)."]}